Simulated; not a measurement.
{"property": "adsorption energy", "adsorbate": "Ru(C6H6)(chd)", "adsorbate_name": "(benzene)(1,3-cyclohexadiene)ruthenium", "adsorbate_formula": "C12H14Ru", "surface": "α-cristobalite SiO₂(101) with 4.9 single silanols per nm²", "series": ["Adsorption of compounds of Ru on α-cristobalite SiO₂(101) with 4.9 single silanols per nm², changing the ligands", "Adsorption of Ru(C6H6)(chd) on hydroxylated crystalline oxides, changing the oxide", "Adsorption of Ru(C6H6)(chd) on the metals, nitrides and oxides that meet in selective deposition, changing the surface"], "definition": "The energy of the slab with one adsorbate, less those of the relaxed clean slab and the free adsorbate, so that a negative one means binding. It has no zero-point, thermal or spin–orbit term.", "method": "Plane-wave PAW DFT, with a dipole correction and Gaussian smearing of 0.01 eV, extrapolated to none. r²SCAN+rVV10 relaxed the slabs at a cutoff of 570 eV with the Γ point. rev-vdW-DF2, RPBE-D3, HSE06-D3 and ωB97M-V are self-consistent single points on those structures, at 510 eV (570 for ωB97M-V). D3 is the dftd3 library's, with zero damping for RPBE and Becke–Johnson damping for HSE06. The free adsorbate is in a box, at Γ, relaxed from a conformer that the learned potential OrbMol chose. The DFT code's cutoffs are the middle of a smooth edge, and its single points have its search for lower electronic states. The slab's runs have no spin, and that with the adsorbate was tested for a magnetic state.", "slab": "The slab was cut from the bulk crystal, with two sheets of tetrahedra. Its lowest layers are held at the bulk's places, and their cut bonds are capped with H. Its top was annealed with the learned potential PET-MAD-S 1.6, and r²SCAN+rVV10 then chose among several forms. Its cell has 64 O, 32 Si and 16 H, and one adsorbate on one side, which is 0.61 per nm².", "search": "The learned potential PET-MAD with D3 and another learned potential proposed poses from 240 starts and 48 further moves. DFT took a few steps in 14 trials, and went on to relax 4. The search was for the whole molecule, and didn't look for its reactions, whose products may lie much lower. A further search with PET-MAD, from 80 more starts, let the molecule's ligands slip on its metal, and DFT's trials include its best whole poses. Starts were put in contact, so a barrier may lie between the gas and a structure here.", "known_errors": "Against 14 measured energies of small molecules on hydroxylated silica, r²SCAN+rVV10 failed our check. It missed them by 0.51 eV on average (95% of their mean), mostly binding too strongly, and changes between like cases by 0.30 eV (326%). The other methods' errors in the energies were 83% in rev-vdW-DF2, 78% in RPBE-D3, 101% in HSE06-D3 and 93% in ωB97M-V. All but one of those cases set a powder against the best site of a small patch of glass, which has deep hollows and strained Si. They leave out additions across a Si–O bond, by a rule made after the first results. On quartz, the one crystal, r²SCAN+rVV10's error was 5%. None of those adsorbates had Ru. In 76 adsorptions of molecules on silicon and, less often, its oxide and nitride, mostly weak ones, the mean differences from our values corrected to CCSD(T) were 8% (0.05 eV) for r²SCAN+rVV10, 10% for rev-vdW-DF2, 12% for ωB97M-V, 15% for RPBE-D3 and 17% for HSE06-D3. In 70 random cases, two searches that were at least as thorough as this one differed by over 0.05 eV in five (by up to 1.2 eV, or about 50%), and in a sixth only one of them found a minimum with the molecule whole. So a lower structure is missed in a few per cent or more. In 25 cases, 1.3 to 2 times the area moved the energy by 0.02 eV on average (1%), and 0.19 at most. In 27 cases on nine crystalline faces, a slab half as thick again moved it by 0.01 eV on average (1%) and 0.08 at most, but on rutile TiO₂(110) the thickness moved it by up to 0.3 eV (12%).", "adsorption_energy_eV": {"r²SCAN+rVV10": -0.84, "rev-vdW-DF2": -0.7, "RPBE-D3": -0.76, "HSE06-D3": -0.9, "ωB97M-V": -0.91}, "agreement": "The 5 functionals agree on the sign. They span 0.21 eV, or 25% of r²SCAN+rVV10's value.", "log10_of_the_desorption_rate_per_s": {"about": "Only an estimate, which takes the binding energy for the barrier. Its prefactor of 1e16 per second is assumed, and could be off by two or three powers of ten. Each 0.1 eV of error in the energy is about another, and r²SCAN+rVV10 mostly binds too strongly, so the true rate is probably higher, and may lie outside the range. A reaction may come first.", "150 °C": {"r²SCAN+rVV10": 6, "range_over_the_functionals": [5, 8]}, "300 °C": {"r²SCAN+rVV10": 9, "range_over_the_functionals": [8, 10]}}, "in_r²SCAN+rVV10": {"geometry": {"about": "A bond here is a distance within 0.4 Å of the sum of two covalent radii, or 0.3 Å with H.", "binding": "No atom of it is within bonding distance of the surface, and it has no ordinary hydrogen bond.", "pair_that_comes_nearest_to_a_bond_ang": {"adsorbate Ru to surface H": 2.59}, "height_of_its_lowest_C_over_the_outermost_O_ang": 1.07, "its_most_changed_bonds_free_and_adsorbed_ang": {"Ru–C": [[2.211, 2.265], [2.211, 2.26], [2.24, 2.217], [2.242, 2.261]]}, "largest_move_in_the_slab_but_for_H_ang": {"O": 0.31}, "shortest_distance_to_its_periodic_images_ang": 7.85}, "parts_of_the_energy_eV": {"straining_the_slab": 0.18, "straining_the_adsorbate": 0.04, "joining_the_two_in_those_shapes": -1.06}, "rVV10's_term_within_the_whole_eV": -0.47, "bader_charges_e": {"net_on_the_adsorbate's_atoms": 0.07}, "dipole_of_the_free_adsorbate_debye": 1.5, "shift_of_the_vacuum_level_on_adsorption_eV": -0.48, "structure": {"about": "In Å, from the slab's nearest atom, with z along the outward normal.", "cell_ang": [[12.857, 0.0, 0.0], [-2.052, 12.692, 0.0], [0.0, 0.0, 29.0]], "adsorbate": ["Ru -1.60 -0.47 1.98", "C -1.73 -2.32 0.68", "C -2.78 -2.32 1.63", "C -2.49 -2.21 3.02", "C -1.15 -2.08 3.44", "C -0.09 -2.07 2.49", "C -0.39 -2.17 1.11", "H -1.96 -2.37 -0.37", "H -3.80 -2.35 1.29", "H -3.30 -2.19 3.74", "H -0.92 -1.94 4.49", "H 0.93 -1.95 2.83", "H 0.42 -2.18 0.39", "C -2.72 1.76 3.76", "C -3.74 1.61 2.63", "C -3.10 0.98 1.41", "C -1.79 1.40 0.98", "C -0.84 1.53 2.04", "C -1.37 1.21 3.33", "H -2.61 2.81 4.06", "H -3.05 1.22 4.65", "H -4.58 0.99 2.95", "H -4.18 2.59 2.37", "H -3.79 0.67 0.63", "H -1.51 1.54 -0.06", "H 0.20 1.75 1.86", "H -0.65 1.10 4.13"], "nearest_atoms_of_the_slab": ["H 0.00 0.00 0.00", "H -3.16 3.00 -0.02", "O -5.38 -2.69 -0.45", "H 0.60 2.99 -0.18", "O 0.52 0.32 -0.76", "O -2.69 1.43 -2.25", "H -5.26 -3.65 -0.44", "O -2.69 -4.21 -2.22", "O -3.82 -0.94 -1.76", "O -1.31 -0.73 -2.49", "O 0.12 3.80 -0.37", "O 1.05 -1.75 -2.33", "O -3.42 3.55 -0.77", "O -0.10 -4.08 -1.76", "Si -1.37 -5.08 -1.84", "Si 0.24 -0.36 -2.22", "Si -3.52 2.82 -2.22", "Si -2.79 -0.12 -2.70", "Si 0.93 -3.31 -2.73", "O -1.74 -5.79 -0.42", "Si -5.10 -1.94 -1.86", "H 3.06 0.24 -0.16", "O 3.99 -2.90 -0.73", "O -5.04 2.41 -2.62", "Si 0.35 4.48 -1.82"]}}, "orbital_levels_from_the_vacuum_eV": {"about": "A thin slab's edges differ from a thick crystal's, and may be those of either face. An empty level within 1.2 eV of the vacuum is left out.", "r²SCAN+rVV10": {"clean_slab_over_the_whole_zone": {"highest_filled": -8.31, "lowest_empty": -1.59}, "free_adsorbate": {"highest_filled": -4.54}, "with_the_adsorbate_on_the_mesh": {"highest_filled": -4.73, "shares_of_those_on_the_adsorbate": [0.97]}}, "HSE06": {"clean_slab_over_the_whole_zone": {"highest_filled": -9.17, "lowest_empty": -1.4}, "free_adsorbate": {"highest_filled": -5.0}, "with_the_adsorbate_on_the_mesh": {"highest_filled": -5.29, "shares_of_those_on_the_adsorbate": [0.99]}}}, "runs_below": "They are those on the slab with its adsorbate, and any that ran out of memory. The references' had like inputs, and are left out with their warnings. The first steps were stopped after six on purpose, which the DFT code can call a failure.", "run_times": ["relaxations with a learned potential, and not DFT (139 atoms): 68 s on one shared H100.", "search for poses with the learned potential PET-MAD-S 1.6.0 and D3, 2 runs (139 atoms): 1,710 to 2,252 s each on 16 vCPUs (AMD EPYC).", "r²SCAN+rVV10 first steps from several poses in the DFT code, 4 runs (139 atoms): 203 to 416 s each on 8 vCPUs (AMD EPYC).", "r²SCAN+rVV10 relaxation, 4 runs (139 atoms): 344 to 507 s each on 8 vCPUs (AMD EPYC).", "run in the DFT code that needed more memory, 2 runs: 146 to 185 s each on 8 vCPUs (AMD EPYC).", "r²SCAN+rVV10 single point, 2 runs (139 atoms): 147 to 241 s each on 16 vCPUs (AMD EPYC, Intel Xeon).", "rev-vdW-DF2 and RPBE single points (139 atoms): 48 s on 8 vCPUs (AMD EPYC).", "HSE06 single point (139 atoms): 15 s on one H200.", "ωB97M-V single point (139 atoms): 27 s on one H200."]}